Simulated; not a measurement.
{"formula": "C15H13ClN4O2", "space_group": "P-1", "property": "band gap", "method": {"name": "HSE06, without phonons or spin–orbit coupling, but for the values that name the coupling", "program": "dft", "known_error": ""}, "notes": ["Coordinates of k are in the reciprocal axes of the conventional cell."], "values": {"band_gap_eV": 3.38, "gap_type": "direct", "valence_top_at": "zone-boundary point k = (0, 0, 0.5)", "conduction_bottom_at": "zone-boundary point k = (0, 0, 0.5)", "least_direct_gap_eV": 3.38, "band_gap_with_spin_orbit_eV": 3.38}, "structure": {"cell": {"a": 6.639, "b": 10.067, "c": 11.047, "alpha": 90.99, "beta": 84.62, "gamma": 79.23}, "sites": [["C", "2i", -0.0072, 0.3819, 0.3116], ["C", "2i", 0.0388, 0.5084, 0.7749], ["C", "2i", 0.0798, 0.8297, 0.6018], ["C", "2i", 0.0844, 0.296, 0.9324], ["C", "2i", 0.1258, 0.7191, 0.6811], ["C", "2i", 0.111, 0.6282, 0.0763], ["C", "2i", 0.1328, 0.5223, 0.1553], ["C", "2i", 0.1513, 0.3771, 0.3883], ["C", "2i", 0.2346, 0.434, 0.7889], ["C", "2i", 0.2059, 0.2639, 0.4619], ["C", "2i", 0.2578, 0.3276, 0.8676], ["C", "2i", 0.2596, 0.8938, 0.2373], ["C", "2i", 0.255, 0.4855, 0.4], ["C", "2i", 0.2884, 0.7221, 0.754], ["C", "2i", 0.4074, 0.9907, 0.2416], ["H", "2i", 0.1294, 0.08, 0.5098], ["H", "2i", 0.1243, 0.9245, 0.3026], ["H", "2i", 0.207, 0.8904, 0.1467], ["H", "2i", 0.2428, 0.6518, 0.0214], ["H", "2i", 0.2837, 0.4603, 0.1609], ["H", "2i", 0.3691, 0.4561, 0.7358], ["H", "2i", 0.3323, 0.7914, 0.2586], ["H", "2i", 0.3307, 0.0942, 0.2264], ["H", "2i", 0.4084, 0.2689, 0.8787], ["H", "2i", 0.4099, 0.1624, 0.5743], ["H", "2i", 0.4101, 0.9593, 0.6398], ["H", "2i", 0.454, 0.3202, 0.5289], ["H", "2i", 0.4641, 0.0353, 0.8299], ["O", "2i", 0.1772, 0.9238, 0.5906], ["O", "2i", 0.5162, 0.0144, 0.6413], ["N", "2i", 0.089, 0.167, 0.4625], ["N", "2i", 0.3402, 0.5735, 0.4175], ["N", "2i", 0.3628, 0.2495, 0.5282], ["N", "2i", 0.4238, 0.7251, 0.8125], ["Cl", "2i", 0.1132, 0.1584, 0.0251]], "relaxed_in": "r²SCAN+rVV10", "starting_structure": "a measured one from the Crystallography Open Database"}, "ground_state": {"method": "r²SCAN+rVV10", "program": "dft", "energy_above_hull_meV_per_atom": 257, "band_gap_eV": 2.7, "magnetic_order": "none"}, "notes_on_the_results": {"notes": ["The valence bands are as high at the zone-boundary point k = (0, 0.5, −0.5), to within 0.01 eV.", "The conduction bands are as low at Γ, to within 0.01 eV.", "Spin–orbit coupling doesn't change the gap in r²SCAN on this structure, and so is taken not to change HSE06's.", "The remaining notes are on the crystal's structure and ground state.", "Its volume ends 8% smaller than in the measured structure from which it began. The calculation leaves out thermal and zero-point expansion."]}, "run_times": {"this_property": ["HSE06 single point with band energies (70 atoms, 12 k-points, bands at 4 k-points): 34 s on 32 vCPUs (Intel Xeon).", "r²SCAN single point, 2 runs (70 atoms): 14 s (16 k-points) and 57 s (60 k-points) on 16 vCPUs (Intel Xeon).", "r²SCAN single point with band energies, 2 runs (70 atoms, 16 k-points): 28 s (bands at 51 k-points) and 39 s (bands at 63 k-points) on 16 vCPUs (Intel Xeon).", "r²SCAN+SOC single point with band energies (70 atoms, 16 k-points, with a search for the band edges over many further k-points): 57 s on 16 vCPUs (Intel Xeon).", "Together these used 70 vCPU-minutes.", "Of these, the runs added for a study of the band edges with spin–orbit coupling (methods run: r²SCAN, r²SCAN+SOC) used 52 vCPU-minutes.", "A calculation may also rest on runs that weren't added for it."]}}